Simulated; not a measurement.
{"formula": "C15H20Cl2NRh", "space_group": "P2_1/m", "property": "spin–orbit splittings at the band edges", "method": {"name": "r²SCAN with spin–orbit coupling", "program": "dft", "known_error": "In our tests on 11 semiconductors with no atom heavier than tellurium, r²SCAN's split-off energies were typically 5% under the measured ones (in Carrier and Wei, arXiv:cond-mat/0403409), while its gaps are usually too narrow, and its spin splittings have had only one test against measurement (Sakano et al., arXiv:1205.3005)."}, "notes": ["The bands, and so the gap, were made self-consistent with spin–orbit coupling, with no atom moved.", "The crystal has an inversion, which with time reversal keeps every level twofold, so no band's spins are split.", "Coordinates of k are in the reciprocal axes of the conventional cell.", "The remaining notes are on the crystal's structure and ground state.", "In a crystal of molecules, the gap in r²SCAN+rVV10 was typically 35 to 45% narrower than by G₀W₀ in our tests."], "values": {"r²SCAN_gap_without_the_coupling_eV": 2.63, "r²SCAN_gap_with_the_coupling_eV": 2.6, "valence_top_at": "zone-boundary point k = (0.5, 0, 0)", "conduction_bottom_at": "zone-boundary point k = (0.5, 0, 0)", "valence_spin_splitting_meV": 0, "valence_spin_splitting_coefficient_α_eV_Å": 0, "conduction_spin_splitting_meV": 0, "conduction_spin_splitting_coefficient_α_eV_Å": 0}, "structure": {"cell": {"a": 7.07, "b": 12.916, "c": 8.385, "beta": 107.42}, "sites": [["N", "2e", 0.0048, 0.25, 0.0902], ["H", "2e", 0.1512, 0.25, 0.5728], ["H", "2e", 0.378, 0.25, 0.0213], ["H", "4f", 0.0075, 0.0901, 0.1013], ["H", "4f", 0.1008, 0.0834, 0.4113], ["H", "4f", 0.2584, 0.6591, 0.5709], ["H", "4f", 0.3288, 0.5498, 0.476], ["H", "4f", 0.3223, 0.5017, 0.2204], ["H", "4f", 0.3589, 0.5407, 0.0314], ["H", "4f", 0.3996, 0.6812, 0.8857], ["H", "4f", 0.4331, 0.0223, 0.7913], ["H", "4f", 0.5121, 0.6285, 0.6126], ["Rh", "2e", 0.858, 0.25, 0.8308], ["C", "2e", 0.1147, 0.25, 0.4376], ["C", "2e", 0.5384, 0.25, 0.0421], ["C", "2e", 0.5732, 0.25, 0.8763], ["C", "4f", 0.0323, 0.1604, 0.1753], ["C", "4f", 0.0868, 0.1576, 0.3484], ["C", "4f", 0.3686, 0.6292, 0.5155], ["C", "4f", 0.3832, 0.695, 0.3747], ["C", "4f", 0.4056, 0.6597, 0.217], ["C", "4f", 0.4137, 0.5501, 0.1666], ["Cl", "4f", 0.0816, 0.1144, 0.7989]], "relaxed_in": "r²SCAN+rVV10", "starting_structure": "a measured one from the Crystallography Open Database"}, "ground_state": {"method": "r²SCAN+rVV10", "program": "dft", "energy_above_hull_meV_per_atom": 113, "magnetic_order": "none"}, "notes_on_the_results": {"notes": ["Without the coupling, neither edge is a threefold level that lies clear of the other bands, so no split-off energy is given."]}, "run_times": {"this_property": ["r²SCAN single point, 2 runs (78 atoms): 5 s (12 k-points) and 13 s (48 k-points) on 16 vCPUs (AMD EPYC).", "r²SCAN single point with band energies, 3 runs (78 atoms, 12 k-points): from 17 s (bands at 44 k-points) to 23 s (bands at 68 k-points) on 16 vCPUs, summing to 57 s.", "r²SCAN+SOC single point with band energies (78 atoms, 12 k-points, with a search for the band edges over many further k-points): 47 s on 16 vCPUs (Intel Xeon).", "Together these used 33 vCPU-minutes."]}}